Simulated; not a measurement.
{"material": "amorphous Si₆₉Y₂₃B₈ oxide", "family": "silicate glasses and oxynitrides", "design": {"base": "Si", "second": "B", "second_percent": 8, "third": "Y", "third_percent": 23, "fourth": null, "fourth_percent": 0, "nitrogen": 0}, "nominal_atomic_percent": {"B": 2.81, "O": 64.85, "Si": 24.25, "Y": 8.08}, "method": "One cell of this glass, which learned potentials quenched from the melt and DFT then relaxed. One cell's values scatter about the glass's. Springs kept the hot anions from pairing. So fast a quench leaves more disorder than a real glass has, and the composition may really crystallise or unmix. VASP then calculated the cells in r²SCAN+rVV10 at one k-point, without spin. A cell counts as relaxed if no force is over 0.15 eV/Å. A learned potential proposes how the ions follow a strain or a field, and directions in which it slides are pinned. That can leave one cell's modulus a fifth too high. The moduli are Voigt's averages, an upper bound. Neighbours are counted within 1.32 times the cation's usual distance to its three nearest anions, and their means are over the cations. The mean bond length averages each kind of bond's median. The formation energy is from the elements' crystals and molecules, whose runs had their own cutoff and k-meshes, with no correction. The electrons' responses are plain r²SCAN's. The spectrum is of independent electrons on a finer mesh, with the empty bands raised by HSE06's shift. Tauc's line is fitted where α is 30,000 to 200,000 per cm, and no gap is given where it ends well below the cells' lowest transitions. The index is at 633 nm, from ε∞ in a finite field, with that spectrum's dispersion.", "check_against_measurements": {"summary": "Against measurements on dense films and bulk glasses of oxides and oxynitrides, this method's mean error, and its root-mean-square error in a change, were: density 1% low and 5% (45 cases); Young's modulus 18% low and 21% (29 cases); index 1% high and 3% (34 cases); dielectric constant κ 3% low and 37% (76 cases); Tauc gap 13% low and 23% (31 cases, and 1 with no value). Over amorphous materials of all sorts, they were 1% high and 2% for 50 bond lengths, and 1% high and 13% for 53 coordination numbers. No formation energy or thermal conductivity was compared.", "properties": {"density": {"bar": "met", "least_change_taken_as_resolved": "12%"}, "Young's modulus": {"bar": "missed, with an error in a change of 21% (23% among films), against a bar of 11% and 64% for predicting no change", "least_change_taken_as_resolved": "26%"}, "refractive index": {"bar": "missed, with an error in a change of 4.1% among films, against a bar of 3.5% and 19% for predicting no change", "least_change_taken_as_resolved": "7%"}, "dielectric constant κ": {"bar": "missed, with an error in a change of 37% (45% among films), against a bar of 15% and 90% for predicting no change", "least_change_taken_as_resolved": "57%"}, "Tauc gap": {"bar": "missed, with an error in a change of 23%, against a bar of 9% and 39% for predicting no change", "least_change_taken_as_resolved": "26%"}, "mean bond length": {"bar": "missed, with an error in a change of 2.7% among films, against a bar of 2% and 22% for predicting no change", "least_change_taken_as_resolved": "4%"}, "mean coordination number": {"bar": "missed, with an error in a change of 13% (15% among films), against a bar of 10% and 69% for predicting no change", "least_change_taken_as_resolved": "17%"}}}, "caution": "Some of these results are doubtful; see the notes after them.", "atoms_in_the_cell": {"B": 2, "O": 63, "Si": 24, "Y": 8}, "density_g_per_cm3": 3.064, "youngs_modulus_gpa": 62.853, "mean_coordination": 4.412, "mean_bond_length_angstrom": 1.835, "formation_energy_ev_per_atom": -3.127, "bulk_modulus_gpa": 41.003, "shear_modulus_gpa": 25.252, "failures": [], "structure_from_the_learned_potential": {"cubic_cell_side_angstrom": 10.959, "positions_angstrom": {"B": [[2.421, 0.731, 5.948], [0.223, 0.3, 1.996]], "O": [[4.959, 7.906, 4.19], [7.125, 6.614, 2.268], [2.661, 1.612, 10.235], [6.121, 3.095, 2.534], [4.299, 3.389, 9.236], [3.101, 9.631, 10.458], [5.84, 10.006, 10.79], [7.029, 9.09, 7.689], [2.96, 5.192, 6.986], [7.782, 4.077, 5.66], [2.97, 2.009, 5.865], [2.157, 4.114, 10.752], [4.242, 5.771, 0.032], [9.967, 8.237, 9.379], [7.474, 0.307, 1.731], [9.742, 6.476, 1.895], [1.376, 2.671, 3.829], [4.937, 0.69, 1.611], [4.933, 8.166, 9.234], [10.893, 2.083, 10.48], [0.832, 10.816, 9.446], [3.368, 4.257, 4.542], [0.607, 4.049, 8.709], [5.541, 2.955, 6.495], [4.877, 10.502, 7.813], [8.945, 1.576, 5.305], [4.167, 3.118, 0.941], [9.039, 8.626, 2.941], [10.039, 1.003, 1.99], [1.015, 8.991, 7.734], [2.71, 6.795, 4.914], [9.321, 8.169, 6.837], [8.249, 10.248, 5.66], [6.385, 4.996, 7.81], [2.56, 10.854, 4.907], [10.15, 0.099, 7.292], [0.431, 4.639, 2.304], [3.759, 1.92, 3.317], [9.827, 3.64, 4.065], [10.119, 3.463, 6.665], [8.993, 10.624, 10.413], [1.306, 0.492, 1.129], [6.786, 4.98, 10.348], [0.949, 4.977, 4.98], [10.851, 5.452, 10.796], [7.681, 1.174, 7.632], [8.051, 6.691, 8.714], [7.205, 7.817, 5.361], [4.526, 8.099, 0.97], [1.989, 6.298, 9.306], [8.995, 3.93, 1.089], [2.615, 8.572, 3.072], [10.333, 6.011, 7.727], [10.836, 9.004, 0.559], [8.793, 4.149, 8.782], [3.797, 6.235, 2.536], [6.568, 1.531, 10.505], [5.683, 5.606, 5.437], [0.443, 10.322, 2.984], [8.287, 8.214, 0.476], [4.981, 7.795, 6.808], [1.733, 0.536, 7.093], [1.954, 7.215, 0.876]], "Si": [[8.396, 7.486, 1.934], [8.757, 0.587, 6.65], [3.506, 6.803, 1.013], [2.904, 2.736, 4.446], [10.202, 4.402, 7.967], [1.144, 1.079, 10.488], [9.454, 7.283, 8.175], [4.562, 9.044, 10.612], [6.295, 4.317, 6.277], [6.278, 0.367, 0.634], [3.341, 3.061, 10.486], [7.933, 8.808, 6.389], [5.704, 7.227, 5.451], [4.854, 2.257, 2.13], [0.666, 10.531, 7.807], [7.537, 5.184, 8.993], [3.527, 7.389, 3.675], [5.403, 9.005, 7.872], [9.41, 9.137, 10.69], [9.109, 3.215, 5.433], [2.497, 5.296, 5.49], [10.161, 4.986, 1.246], [1.168, 5.029, 9.884], [0.417, 3.998, 3.787]], "Y": [[6.048, 5.001, 1.363], [8.884, 1.806, 0.165], [0.463, 8.075, 2.356], [4.15, 5.615, 8.71], [8.799, 10.754, 3.34], [2.808, 10.708, 2.855], [5.618, 1.589, 8.23], [1.387, 8.437, 9.828]]}}, "structure_relaxed_by_dft": {"cubic_cell_side_angstrom": 10.939, "positions_angstrom": {"B": [[2.421, 0.725, 5.94], [0.213, 0.325, 1.99]], "O": [[4.949, 7.896, 4.188], [7.102, 6.611, 2.293], [2.661, 1.618, 10.209], [6.127, 3.095, 2.536], [4.296, 3.402, 9.221], [3.098, 9.62, 10.456], [5.837, 9.979, 10.769], [7.013, 9.056, 7.686], [2.959, 5.191, 6.984], [7.772, 4.065, 5.629], [2.958, 2.013, 5.872], [2.149, 4.11, 10.756], [4.24, 5.75, 0.039], [9.939, 8.22, 9.37], [7.453, 0.288, 1.741], [9.726, 6.479, 1.889], [1.387, 2.659, 3.81], [4.926, 0.691, 1.604], [4.916, 8.138, 9.227], [10.87, 2.093, 10.443], [0.829, 10.795, 9.428], [3.364, 4.26, 4.543], [0.632, 4.037, 8.686], [5.528, 2.921, 6.451], [4.85, 10.473, 7.799], [8.93, 1.565, 5.292], [4.158, 3.113, 0.95], [9.024, 8.62, 2.954], [10.009, 1.03, 1.984], [0.999, 8.952, 7.727], [2.691, 6.796, 4.917], [9.316, 8.163, 6.815], [8.211, 10.229, 5.655], [6.384, 4.956, 7.776], [2.58, 10.834, 4.893], [10.12, 0.087, 7.276], [0.436, 4.632, 2.28], [3.776, 1.921, 3.329], [9.814, 3.624, 4.035], [10.116, 3.451, 6.635], [8.958, 10.617, 10.386], [1.298, 0.508, 1.12], [6.779, 4.968, 10.314], [0.944, 4.964, 4.962], [10.823, 5.456, 10.757], [7.653, 1.181, 7.62], [8.043, 6.667, 8.663], [7.199, 7.78, 5.359], [4.522, 8.071, 0.98], [2.005, 6.293, 9.296], [8.962, 3.944, 1.079], [2.606, 8.571, 3.065], [10.336, 5.999, 7.701], [10.807, 9.005, 0.569], [8.795, 4.131, 8.754], [3.773, 6.219, 2.551], [6.552, 1.539, 10.499], [5.667, 5.577, 5.411], [0.435, 10.327, 2.981], [8.261, 8.205, 0.486], [4.974, 7.75, 6.807], [1.724, 0.518, 7.078], [1.942, 7.196, 0.885]], "Si": [[8.374, 7.482, 1.949], [8.728, 0.584, 6.641], [3.494, 6.775, 1.024], [2.909, 2.735, 4.45], [10.207, 4.387, 7.94], [1.143, 1.084, 10.461], [9.454, 7.271, 8.15], [4.556, 9.019, 10.607], [6.281, 4.288, 6.243], [6.27, 0.359, 0.635], [3.341, 3.068, 10.473], [7.916, 8.784, 6.381], [5.695, 7.196, 5.438], [4.855, 2.257, 2.136], [0.656, 10.497, 7.791], [7.533, 5.161, 8.956], [3.509, 7.386, 3.679], [5.384, 8.976, 7.862], [9.382, 9.13, 10.674], [9.101, 3.204, 5.406], [2.483, 5.295, 5.491], [10.14, 4.994, 1.234], [1.176, 5.025, 9.867], [0.426, 3.984, 3.761]], "Y": [[6.069, 4.99, 1.358], [8.864, 1.826, 0.163], [0.457, 8.074, 2.374], [4.162, 5.636, 8.695], [8.79, 10.748, 3.343], [2.807, 10.706, 2.84], [5.588, 1.59, 8.212], [1.385, 8.42, 9.823]]}}, "notes_on_the_results": {"known_limit": "Over the 6 cells of amorphous Si₆₉Y₂₃B₈ oxide, 4 of the 16 B atoms have only two neighbours. The learned potential's fast quench often leaves such atoms, so boron's coordination here, and the properties that depend on it, needn't be a real glass's."}, "run_times": ["melt and quench on the learned potential PET-MAD-S 1.6 (with VASP's single points, to correct its pressure), 6 runs (97 to 102 atoms): 6,113 to 8,130 s each on 4 vCPUs (AMD EPYC).", "r²SCAN+rVV10 relaxation in VASP, 6 runs (97 to 102 atoms): 260 to 1,293 s each on 16 vCPUs (AMD EPYC, Intel Xeon).", "r²SCAN response to a field in VASP, 4 runs (97 to 102 atoms): 1,037 to 1,711 s each on 16 vCPUs (AMD EPYC, Intel Xeon).", "r²SCAN+rVV10 force constants in VASP, 4 runs (97 to 102 atoms): 402 to 769 s each on 16 vCPUs (AMD EPYC, Intel Xeon).", "r²SCAN+rVV10 elastic constants in VASP, 6 runs (97 to 102 atoms): 859 to 1,279 s each on 16 vCPUs (AMD EPYC, Intel Xeon).", "HSE06 levels in VASP, 4 runs (97 to 102 atoms): 126 to 238 s each on 16 vCPUs (AMD EPYC, Intel Xeon).", "r²SCAN optical spectrum in VASP, 4 runs (97 to 102 atoms): 423 to 617 s each on 16 vCPUs (AMD EPYC, Intel Xeon).", "r²SCAN response to a field in VASP (again, by damped steps, as the Born charges had missed their sum rule) (97 atoms): 1,401 s on 16 vCPUs (Intel Xeon)."]}